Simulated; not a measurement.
{"step": "Al(Me-amd)Cl2* → AlCl2* + Me-amd*", "abbreviations": {"Me-amd": "N,N'-dimethylacetamidinate, C4H9N2"}, "face": "RuAl(110)", "about": "Part of a network of reactions for the thermal atomic layer deposition of RuAl on itself. The slab was cut from the crystal at rev-vdW-DF2's lattice (a = 2.993 Å), and is 6.3 Å thick, with its lowest 50% of atoms held and Al and Ru outermost. In rev-vdW-DF2 its surface energy is 42% above that of the lowest face that was tried, (100), at chemical potentials midway between those of the film's equilibria with its two neighbouring solids. In rev-vdW-DF2's tests of this slab with Cl, CO and an adatom, a finer k-mesh than the energies' moved an energy of adsorption by up to 0.007 eV (0.4%), a wider cell (where the site was the same) by 0.01 eV (0.6%), and more held layers by 0.05 eV (2.7%), where the percentages are of those energies' mean size. The clean slab has no moment in rev-vdW-DF2, but r²SCAN+rVV10 has a magnetic state that is 1 meV an atom lower, which isn't used.", "method": "Plane-wave PAW DFT in our DFT code. rev-vdW-DF2 made the structures and vibrations, from starts that learned potentials proposed, and r²SCAN+rVV10, optB88-vdW and RPBE are single points on those structures. optB88-vdW is close kin to rev-vdW-DF2, so their agreement shows little, and RPBE has no dispersion, so it binds large fragments too weakly. A star marks what is adsorbed. Each fragment is alone in its cell on a clean face, where a film that grows is crowded and rough. Energies are electronic, with no zero-point energy unless they say so. The slab is Al32Ru32, with its lowest 32 atoms held, in a cell of 1.01 nm² by 25 Å, with a dipole correction. Its k-mesh is 2×2 shifted for structures and 3×3 for energies, which are extrapolated from a Gaussian smearing of 0.2 eV. Each energy had a search for lower electronic states. rev-vdW-DF2's also tested for a magnet, and the other methods have spin only where it found one. Wavenumbers are with the slab held still, so by the reduced mass the stretch of a bond to one of its atoms is too low, by up to about half where that atom is much the lighter. Reactants and products are each at their lowest found, and apart, from runs that aren't among those timed here. Free molecules and solids were relaxed in rev-vdW-DF2 too, in cells and meshes of their own, and each method has one cutoff for them and the slab. Atoms count as bonded within 1.22 times the sum of their covalent radii plus 0.1 Å, and hollows of different stacking aren't told apart.", "search": "The learned potential PET-MAD began 32 scans, and refined the lowest, which it also tried at 24 other places. Another learned potential climbed from 32 copies of the lowest tops. DFT tried 3 of the lowest paths, and a lower one may exist. Moves between sites and conformers are taken to be faster than the step. One calculator jumped between all these structures, which is the likely cause of any warning on its trajectory's energy.", "known_errors": ["Against 15 barriers of small molecules on Ru, Rh, Ir and NiAl, derived from measurements (three are those of functionals that match molecular beams, one of them RPBE), the mean absolute error was 0.41 eV (46% of the mean size) in rev-vdW-DF2, 0.50 (55%) in r²SCAN+rVV10, 0.35 (39%) in optB88-vdW and 0.16 (18%) in RPBE. On average rev-vdW-DF2 put the 7 from the gas 0.56 eV (77%) too low, the 5 splittings on the surface 0.29 eV (31%) too low and the 3 recombinations 0.28 eV (22%) too high. In rev-vdW-DF2, 29 differences between them of over 0.2 eV (0.87 on average) were 58% off, and 86% had the right sign. So rev-vdW-DF2 missed our pass mark (0.2 eV and 25%, with differences under 50% off and 85% right in sign). RPBE met it. Trends between faces are barely tested. No measured case had a halogen, a precursor or a large ligand, or was on Mo or a silicide.", "In all 26 whole reactions that were checked against tabulated enthalpies (of metal halides, carbonyls and RuO₄), all four methods put the way from the gaseous precursor to the film too far uphill, by a mean 1.6 to 1.9 eV a molecule (47% to 57% of the mean size). Their spread doesn't show this error, and how it's shared among the steps is unknown.", "A random 162 steps were searched again on PET-MAD alone, about three times as hard and from another seed. In rev-vdW-DF2 its top was over 0.1 eV lower (about 14% of a typical barrier) in 24, and that much higher in 11. Only 10 of the lower ones were converged saddles that lead to the products, and those were at most 0.5 eV lower.", "As a test of the program alone, VASP made r²SCAN+rVV10 single points on the same structures for 1099 steps of smaller fragments without spin. Its barriers differed from our DFT code's by a mean 0.004 eV (0.6% of their mean size), and by at most 0.03."], "outcome": "The top is a saddle that was converged on DFT's forces, with a negative curvature along its mode. DFT relaxations from its two sides gave the structures before and after it. Those could stop at 0.05 eV/Å, so either may be a shelf and no true minimum.", "top_above_the_reactants_eV": {"rev-vdW-DF2": 0.05, "r²SCAN+rVV10": 0.08, "optB88-vdW": 0.09, "RPBE": 0.33, "range": "0.28 eV, 204% of their mean size (0.04 eV without RPBE)"}, "top_above_the_free_molecule_eV": {"rev-vdW-DF2": -2.13, "r²SCAN+rVV10": -2.39, "optB88-vdW": -2.06, "RPBE": 0.19, "range": "2.58 eV, 152% of their mean size (0.33 eV without RPBE)", "signs": "differ, but only by RPBE's"}, "reaction_energy_eV": {"rev-vdW-DF2": 0.16, "r²SCAN+rVV10": 0.25, "optB88-vdW": 0.21, "RPBE": -0.18, "range": "0.43 eV, 215% of their mean size (0.09 eV without RPBE)", "signs": "differ, but only by RPBE's"}, "rates": {"about": "By transition-state theory, at kT/h over the highest in free energy of the top and the two sides, with no tunnelling, diffusion or count of equivalent paths. Where two fragments meet, a constant is per site, and is to be multiplied by both coverages. The adsorbate's atoms vibrate harmonically on a rigid slab, with imaginary modes and those under 50 cm⁻¹ raised to that, which understates the entropy of what is loosely bound.", "°C": [200, 300, 400], "forward": {"rev-vdW-DF2_zero_point_change_to_the_top_eV": -0.02, "rev-vdW-DF2_prefactor_over_the_top_at_300_°C_per_s": "3.8e+11", "log10_rate_constant_per_s": {"rev-vdW-DF2": [11.2, 11.3, 11.3], "r²SCAN+rVV10": [10.9, 11.0, 11.1], "optB88-vdW": [10.8, 10.9, 11.0], "RPBE": [8.2, 8.8, 9.2], "range": [3.0, 2.5, 2.1], "range_without_RPBE": [0.4, 0.4, 0.3]}}, "backward": {"rev-vdW-DF2_zero_point_change_to_the_top_eV": -0.02, "rev-vdW-DF2_prefactor_over_the_top_at_300_°C_per_s": "5.6e+10", "log10_rate_constant_per_s": {"rev-vdW-DF2": [12.2, 11.9, 11.7], "r²SCAN+rVV10": [12.8, 12.4, 12.1], "optB88-vdW": [12.3, 12.0, 11.8], "RPBE": [5.5, 6.4, 7.0], "range": [7.3, 6.0, 5.1], "range_without_RPBE": [0.6, 0.5, 0.4]}}, "from_the_gas": {"about": "Of an ideal gas that is trapped at every collision, and then either leaves or takes this step, on 15 sites a nm².", "collisions_per_site_and_s_at_10_Pa": [6000.0, 5400.0, 5000.0], "log10_chance_per_collision": {"rev-vdW-DF2": [0.0, 0.0, 0.0], "r²SCAN+rVV10": [0.0, 0.0, 0.0], "optB88-vdW": [0.0, 0.0, 0.0], "RPBE": [-10.5, -10.1, -9.8], "range": [10.5, 10.1, 9.8], "range_without_RPBE": [0.0, 0.0, 0.0]}}}, "in_rev-vdW-DF2": {"apart": {"Al(Me-amd)Cl2*": "Al to 2 Al and 2 Ru; N to 1 Al and 1 Ru; H to 1 Ru; Cl to 1 Ru", "AlCl2*": "Al to 2 Al and 2 Ru; Cl to 1 Ru", "Me-amd*": "N to 1 Ru (×2)"}, "along_the_path": {"before": {"eV_against_the_top_on_the_structures_mesh": -0.1, "parting_Al1–N12_Å": 2.09, "bonded": "Al to 2 Al and 1 Ru; N to 1 Al and 1 Ru; C to 1 Ru; N to 1 Ru; Cl to 1 Ru"}, "top": {"eV_against_the_top_on_the_structures_mesh": 0.0, "parting_Al1–N12_Å": 2.61, "bonded": "Al to 1 Al and 1 Ru; N to 1 Al and 1 Ru (×2); C to 1 Ru; Cl to 1 Ru"}, "after": {"eV_against_the_top_on_the_structures_mesh": -0.05, "parting_Al1–N12_Å": 3.25, "bonded": "Al to 2 Al and 2 Ru; N to 1 Al and 1 Ru (×2); C to 1 Ru; Cl to 1 Ru"}}, "at_the_top": {"bonds_to_the_slab_Å": {"Al1–Ru(s)": [2.39], "Al1–Al(s)": [2.81], "N6–Al(s)": [1.94], "N6–Ru(s)": [2.21], "C7–Ru(s)": [2.12], "N12–Ru(s)": [2.21], "N12–Al(s)": [2.27], "Cl18–Ru(s)": [2.54]}, "own_bonds_Å": {"C2–N6": 1.48, "N6–C7": 1.44, "C7–C8": 1.52, "C7–N12": 1.42, "N12–C13": 1.48, "Al1–Cl17": 2.15, "Al1–Cl18": 2.28}, "bader_charge_e": -0.67, "bader_charges_e": {"Al1": 1.99, "C2": 0.28, "N6": -1.26, "C7": 0.57, "C8": 0.02, "N12": -1.2, "C13": 0.28, "Cl17": -0.81, "Cl18": -0.72}, "work_function_eV": {"clean": 4.91, "with_it": 4.71}, "d_band_centre_of_the_bonded_atoms_when_clean_eV": -0.83, "largest_move_of_a_slab_atom_Å": 0.18, "wavenumbers_cm-1": "8i 52 66 91 109 114 137 147 178 190 204 215 225 241 262 283 291 333 341 379 395 489 500 540 599 729 882 983 1001 1025 1070 1074 1087 1117 1181 1226 1347 1381 1389 1404 1412 1419 1423 1433 1450 2857 2902 2923 2938 2967 3003 3005 3009 3045", "structure_Å": "Al1 0.00 0.00 2.15; C2 -3.67 -1.49 2.73; H3 -4.73 -1.56 3.02; H4 -3.34 -2.50 2.40; H5 -3.06 -1.21 3.60; N6 -3.46 -0.54 1.61; C7 -3.38 0.84 1.99; C8 -4.31 1.27 3.11; H9 -4.53 2.34 3.09; H10 -5.26 0.74 3.02; H11 -3.86 1.03 4.10; N12 -2.12 1.49 1.85; C13 -1.89 2.68 2.70; H14 -1.05 3.26 2.28; H15 -1.60 2.35 3.72; H16 -2.77 3.34 2.78; Cl17 -0.53 -0.66 4.12; Cl18 1.51 1.64 2.62; Al(s) -0.84 1.58 -0.02; Ru(s) 0.14 -0.86 -0.08; Al(s) -2.37 -0.90 0.05; Ru(s) -5.04 -0.76 0.09; Ru(s) -3.42 1.78 0.09; Ru(s) 1.78 1.70 0.09"}}, "notes": ["No barrier was sought between the gas and its adsorbed state.", "In rev-vdW-DF2, r²SCAN+rVV10, optB88-vdW the top lies below the reactants or the products, so the barrier is only the rise to the higher of those."], "run_times": ["a search for a fragment's poses with the learned potential PET-MAD (82 atoms): 688 s on 16 vCPUs (AMD EPYC).", "a search for a step's saddles with the learned potential PET-MAD (82 atoms): 429 s on 16 vCPUs (Intel Xeon).", "rev-vdW-DF2 search for a saddle and its ends in our DFT code, with the learned potential PET-MAD choosing the steps (82 atoms): 405 s on 16 vCPUs (AMD EPYC).", "rev-vdW-DF2 relaxation of a slab in our DFT code (64 atoms): 22 s on 16 vCPUs (AMD EPYC).", "rev-vdW-DF2 single point on a slab in our DFT code, with a search for lower electronic states, 3 runs (64 to 82 atoms): 15 to 615 s each on 16 vCPUs (AMD EPYC, Intel Xeon).", "r²SCAN+rVV10 single point on a slab in our DFT code, with a search for lower electronic states, 2 runs (64 to 82 atoms): 155 to 202 s each on 16 vCPUs (Intel Xeon).", "optB88-vdW single point on a slab in our DFT code, with a search for lower electronic states, 2 runs (64 to 82 atoms): 29 to 97 s each on 16 vCPUs (AMD EPYC, Intel Xeon).", "RPBE single point on a slab in our DFT code, with a search for lower electronic states, 2 runs (64 to 82 atoms): 24 to 33 s each on 16 vCPUs (AMD EPYC).", "searches for saddles and their ends with a learned potential, and not DFT (82 atoms): 20 s on one shared H100.", "rev-vdW-DF2 force constants of an adsorbate by finite differences in our DFT code, 3 runs (82 atoms): 368 to 1,023 s each on 16 vCPUs (AMD EPYC, Intel Xeon)."]}